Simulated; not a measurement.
{"formula": "Rb2FeP2O6", "space_group": "C2/m", "property": "band gap", "method": {"name": "HSE06, without phonons or spin–orbit coupling", "program": "dft", "known_error": "In our tests on 44 magnetic insulators of 3d metals, HSE06 missed the measured gap, mostly an edge of absorption, by 0.7 eV on average, and was usually too wide."}, "notes": ["Whether the gap is direct is judged in the zone of the magnetic cell, which is twice as large as the crystal's primitive cell and folds its bands.", "Excitations within a partly filled d shell can absorb light far below this gap.", "The remaining notes are on the crystal's structure and ground state.", "r²SCAN+U can choose the wrong magnetic order, or give one to a crystal that really has none."], "caution": "The crystal's structure or ground state is in some doubt; see the notes after the results.", "values": {"band_gap_eV": 4.16, "gap_type": "direct", "least_direct_gap_eV": 4.16, "sizes_of_the_largest_moments_within_atomic_spheres_μB": {"Fe": 3.5}}, "structure": {"cell": {"a": 9.766, "b": 5.778, "c": 6.461, "beta": 122.26}, "sites": [["Rb", "4i", 0.226, 0, 0.6758], ["Fe", "2a", 0, 0, 0], ["P", "4i", 0.4295, 0, 0.2985], ["O", "4i", 0.2512, 0, 0.2256], ["O", "8j", 0.0239, 0.2787, 0.7795]], "relaxed_in": "r²SCAN+U (U = 2.5 eV on Fe)", "starting_structure": "a calculated one from the Alexandria database"}, "ground_state": {"method": "r²SCAN+U", "program": "dft", "energy_above_hull_meV_per_atom": 41, "band_gap_eV": 3.44, "magnetic_order": "antiferromagnetic"}, "notes_on_the_results": {"notes": ["The remaining notes are on the crystal's structure and ground state.", "The lowest calculated mixture of competing phases rests on the fitted energy of Fe, with which that metal's compounds are usually off by 0.1 eV for each of its atoms, and seldom by over 0.3. Alloys and other metal-rich compounds of Fe are left out in r²SCAN+U, and one of them might lower the mixture."]}, "run_times": {"this_property": ["HSE06 single point with band energies (22 atoms, 24 k-points, bands at 3 k-points, spin-polarised): 47 s on 16 vCPUs (Intel Xeon)."]}}